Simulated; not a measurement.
{"material": "amorphous Zn₅₅Sn₃₀In₁₅ oxide", "family": "amorphous oxide semiconductors", "design": {"base": "Zn", "second": "Sn", "second_percent": 30, "third": "In", "third_percent": 15, "fourth": null, "fourth_percent": 0}, "nominal_atomic_percent": {"In": 6.32, "O": 57.89, "Sn": 12.63, "Zn": 23.16}, "method": "One cell of this glass, which learned potentials quenched from the melt and DFT then relaxed. One cell's values scatter about the glass's. Springs kept the hot anions from pairing. So fast a quench leaves more disorder than a real glass has, and the composition may really crystallise or unmix. VASP then calculated the cells in r²SCAN+rVV10 at one k-point, without spin. A cell counts as relaxed if no force is over 0.15 eV/Å. A learned potential proposes how the ions follow a strain or a field, and directions in which it slides are pinned. That can leave one cell's modulus a fifth too high. The moduli are Voigt's averages, an upper bound. Neighbours are counted within 1.32 times the cation's usual distance to its three nearest anions, and their means are over the cations. The mean bond length averages each kind of bond's median. The formation energy is from the elements' crystals and molecules, whose runs had their own cutoff and k-meshes, with no correction. The electrons' responses are plain r²SCAN's. The spectrum is of independent electrons on a finer mesh, with the empty bands raised by HSE06's shift. Tauc's line is fitted where α is 30,000 to 200,000 per cm, and no gap is given where it ends well below the cells' lowest transitions. The index is at 633 nm, from ε∞ in a finite field, with that spectrum's dispersion.", "check_against_measurements": {"summary": "Against measurements on dense films and bulk glasses of oxides and oxynitrides, this method's mean error, and its root-mean-square error in a change, were: density 1% low and 5% (45 cases); Young's modulus 18% low and 21% (29 cases); index 1% high and 3% (34 cases); dielectric constant κ 3% low and 37% (76 cases); Tauc gap 13% low and 23% (31 cases, and 1 with no value). Over amorphous materials of all sorts, they were 1% high and 2% for 50 bond lengths, and 1% high and 13% for 53 coordination numbers. No formation energy or thermal conductivity was compared.", "properties": {"density": {"bar": "met", "least_change_taken_as_resolved": "12%"}, "Young's modulus": {"bar": "missed, with an error in a change of 21% (23% among films), against a bar of 11% and 64% for predicting no change", "least_change_taken_as_resolved": "26%"}, "refractive index": {"bar": "missed, with an error in a change of 4.1% among films, against a bar of 3.5% and 19% for predicting no change", "least_change_taken_as_resolved": "7%"}, "dielectric constant κ": {"bar": "missed, with an error in a change of 37% (45% among films), against a bar of 15% and 90% for predicting no change", "least_change_taken_as_resolved": "57%"}, "mean bond length": {"bar": "missed, with an error in a change of 2.7% among films, against a bar of 2% and 22% for predicting no change", "least_change_taken_as_resolved": "4%"}, "mean coordination number": {"bar": "missed, with an error in a change of 13% (15% among films), against a bar of 10% and 69% for predicting no change", "least_change_taken_as_resolved": "17%"}}}, "atoms_in_the_cell": {"In": 6, "O": 55, "Sn": 12, "Zn": 22}, "density_g_per_cm3": 6.077, "youngs_modulus_gpa": 101.425, "mean_coordination": 4.85, "mean_bond_length_angstrom": 2.053, "formation_energy_ev_per_atom": -1.648, "bulk_modulus_gpa": 98.887, "shear_modulus_gpa": 38.157, "failures": [], "structure_from_the_learned_potential": {"cubic_cell_side_angstrom": 10.68, "positions_angstrom": {"In": [[10.62, 1.302, 4.386], [6.758, 3.504, 8.478], [9.693, 9.233, 6.466], [7.383, 9.537, 3.49], [1.776, 6.799, 0.788], [4.447, 8.789, 5.601]], "O": [[10.331, 6.311, 10.623], [2.977, 9.494, 0.54], [6.96, 2.237, 4.004], [8.293, 7.502, 6.09], [10.455, 5.03, 5.954], [0.44, 3.768, 8.518], [6.68, 2.469, 1.065], [5.291, 7.564, 10.222], [10.617, 0.165, 7.663], [5.584, 8.125, 3.816], [3.017, 1.663, 0.549], [2.701, 6.936, 9.539], [4.509, 4.254, 0.561], [5.019, 10.252, 9.12], [3.652, 7.06, 1.738], [3.716, 0.012, 6.359], [2.122, 5.227, 3.955], [6.136, 9.386, 1.511], [8.906, 8.492, 0.59], [7.793, 10.648, 9.837], [7.742, 5.088, 4.429], [2.672, 4.579, 6.612], [3.025, 7.344, 6.574], [7.372, 6.114, 1.362], [8.312, 0.252, 2.155], [6.163, 10.507, 4.995], [0.245, 7.532, 5.022], [1.469, 2.046, 5.809], [8.445, 7.692, 3.37], [0.859, 10.042, 5.354], [7.662, 7.765, 8.909], [2.28, 9.591, 8.612], [2.162, 2.752, 2.988], [4.126, 0.2, 2.82], [6.621, 2.698, 6.545], [0.741, 10.586, 2.744], [7.95, 10.47, 7.191], [1.459, 4.702, 0.97], [8.663, 2.629, 8.693], [5.673, 8.288, 7.275], [4.447, 2.842, 4.945], [9.32, 2.276, 5.853], [0.071, 0.44, 10.515], [0.523, 7.937, 2.012], [5.663, 5.718, 5.902], [2.486, 1.505, 8.434], [5.425, 4.926, 3.193], [8.962, 10.48, 4.76], [10.017, 2.596, 2.889], [10.032, 5.556, 3.008], [5.556, 5.382, 8.48], [10.514, 7.926, 7.912], [8.117, 5.014, 7.721], [3.018, 8.611, 3.916], [5.165, 2.359, 8.962]], "Sn": [[1.762, 0.321, 6.87], [9.597, 3.712, 7.218], [9.341, 6.848, 1.693], [1.072, 8.831, 3.74], [1.969, 0.385, 10.103], [3.844, 8.672, 9.565], [6.923, 6.598, 7.314], [6.803, 9.561, 8.501], [6.134, 3.933, 4.919], [9.317, 6.253, 4.813], [4.303, 8.934, 2.303], [7.635, 1.147, 5.682]], "Zn": [[4.904, 2.263, 0.142], [2.929, 3.544, 1.408], [1.587, 6.014, 5.658], [6.962, 7.883, 0.416], [6.938, 0.441, 0.777], [4.931, 1.167, 4.241], [4.11, 5.689, 7.076], [9.896, 10.206, 1.307], [2.636, 3.424, 4.832], [0.295, 4.562, 10.146], [6.673, 6.5, 3.415], [4.475, 1.065, 7.815], [1.655, 7.676, 7.889], [2.416, 0.944, 2.427], [9.378, 0.848, 9.006], [3.714, 5.759, 3.174], [0.602, 4.092, 2.842], [8.204, 2.243, 2.506], [4.584, 5.778, 10.125], [9.555, 7.77, 9.496], [2.045, 3.214, 7.664], [6.303, 4.39, 1.486]]}}, "structure_relaxed_by_dft": {"cubic_cell_side_angstrom": 10.659, "positions_angstrom": {"In": [[10.601, 1.307, 4.37], [6.753, 3.512, 8.486], [9.664, 9.212, 6.45], [7.369, 9.511, 3.483], [1.77, 6.784, 0.779], [4.45, 8.785, 5.58]], "O": [[10.308, 6.299, 10.599], [2.966, 9.451, 0.516], [6.929, 2.221, 3.987], [8.268, 7.492, 6.073], [10.437, 5.012, 5.938], [0.441, 3.752, 8.5], [6.678, 2.47, 1.039], [5.276, 7.562, 10.212], [10.58, 0.157, 7.647], [5.573, 8.101, 3.8], [3.018, 1.652, 0.556], [2.698, 6.905, 9.508], [4.494, 4.245, 0.57], [4.995, 10.252, 9.097], [3.642, 7.037, 1.725], [3.702, 0.012, 6.336], [2.111, 5.219, 3.943], [6.13, 9.376, 1.509], [8.901, 8.489, 0.598], [7.781, 10.622, 9.825], [7.737, 5.055, 4.42], [2.675, 4.584, 6.611], [3.026, 7.348, 6.557], [7.363, 6.099, 1.35], [8.297, 0.251, 2.171], [6.141, 10.476, 4.985], [0.237, 7.517, 5.022], [1.452, 2.05, 5.812], [8.435, 7.676, 3.367], [0.861, 10.018, 5.348], [7.652, 7.759, 8.893], [2.249, 9.562, 8.586], [2.156, 2.722, 3.005], [4.12, 0.192, 2.798], [6.635, 2.708, 6.543], [0.729, 10.559, 2.741], [7.916, 10.448, 7.171], [1.457, 4.695, 0.97], [8.648, 2.627, 8.695], [5.645, 8.277, 7.273], [4.44, 2.828, 4.97], [9.298, 2.27, 5.831], [0.078, 0.459, 10.509], [0.53, 7.91, 2.017], [5.666, 5.722, 5.885], [2.483, 1.497, 8.427], [5.416, 4.902, 3.195], [8.951, 10.453, 4.749], [9.998, 2.596, 2.871], [10.009, 5.541, 3.006], [5.551, 5.379, 8.474], [10.484, 7.905, 7.892], [8.115, 5.014, 7.708], [3.021, 8.591, 3.898], [5.159, 2.361, 8.931]], "Sn": [[1.753, 0.317, 6.863], [9.575, 3.697, 7.204], [9.327, 6.833, 1.69], [1.077, 8.807, 3.739], [1.973, 0.374, 10.087], [3.839, 8.649, 9.498], [6.912, 6.592, 7.313], [6.781, 9.551, 8.491], [6.123, 3.926, 4.92], [9.296, 6.234, 4.806], [4.294, 8.909, 2.273], [7.615, 1.139, 5.668]], "Zn": [[4.881, 2.259, 0.129], [2.915, 3.522, 1.416], [1.583, 6.001, 5.649], [6.957, 7.878, 0.411], [6.928, 0.444, 0.786], [4.934, 1.179, 4.197], [4.11, 5.696, 7.066], [9.878, 10.191, 1.315], [2.635, 3.42, 4.833], [0.284, 4.549, 10.125], [6.66, 6.481, 3.417], [4.481, 1.089, 7.756], [1.641, 7.641, 7.857], [2.401, 0.923, 2.422], [9.366, 0.849, 9.01], [3.714, 5.753, 3.174], [0.61, 4.088, 2.844], [8.186, 2.244, 2.493], [4.549, 5.773, 10.115], [9.545, 7.786, 9.488], [2.048, 3.201, 7.642], [6.288, 4.385, 1.484]]}}, "run_times": ["melt and quench on the learned potential PET-MAD-S 1.6 (with VASP's single points, to correct its pressure), 6 runs (95 to 100 atoms): 2,384 to 5,312 s each on 16 vCPUs (AMD EPYC, Intel Xeon).", "r²SCAN+rVV10 relaxation in VASP, 6 runs (95 to 100 atoms): 669 to 1,540 s each on 16 vCPUs (AMD EPYC, Intel Xeon).", "r²SCAN response to a field in VASP, 4 runs (95 to 100 atoms): 1,641 to 4,362 s each on 16 vCPUs (AMD EPYC, Intel Xeon).", "r²SCAN+rVV10 force constants in VASP, 4 runs (95 to 100 atoms): 1,481 to 1,790 s each on 16 vCPUs (AMD EPYC, Intel Xeon).", "r²SCAN+rVV10 elastic constants in VASP, 6 runs (95 to 100 atoms): 1,948 to 3,144 s each on 16 vCPUs (AMD EPYC, Intel Xeon).", "HSE06 levels in VASP, 4 runs (95 to 100 atoms): 228 to 471 s each on 16 vCPUs (AMD EPYC).", "r²SCAN optical spectrum in VASP, 4 runs (95 to 100 atoms): 1,376 to 1,976 s each on 16 vCPUs (AMD EPYC, Intel Xeon)."]}